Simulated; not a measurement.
{"fragment": "CH3CN", "formula": "C2H3N", "covered_by": "Si*, 18 in the cell, or 16.1 a nm²", "face": "CoSi₂(111)", "about": "Part of a network of reactions for the thermal atomic layer deposition of CoSi2 on itself. The slab was cut from the crystal at rev-vdW-DF2's lattice (a = 5.349 Å), and is 10.7 Å thick, with its lowest 50% of atoms held and Si outermost. In rev-vdW-DF2 it had the lowest surface energy of 18 endings of 9 low-index faces that aren't polar, each in its smallest cell, at chemical potentials midway between those of the film's equilibria with its two neighbouring solids. In rev-vdW-DF2's tests of this slab with Cl, CO and an adatom, a finer k-mesh than the energies' moved an energy of adsorption by up to 0.02 eV (1.6%), a wider cell (where the site was the same) by 0.01 eV (1.2%), and more held layers by 0.09 eV (7.5%), where the percentages are of those energies' mean size.", "method": "Plane-wave PAW DFT in our DFT code. rev-vdW-DF2 made the structures and vibrations, from starts that learned potentials proposed, and r²SCAN+rVV10, optB88-vdW and RPBE are single points on those structures. optB88-vdW is close kin to rev-vdW-DF2, so their agreement shows little. RPBE has no dispersion, so it binds large fragments too weakly, to the slab and to each other. A star marks what is adsorbed. Energies are electronic, with no zero-point energy unless they say so. PET-MAD ran with D3 dispersion. The slab is Co36Si72, with its lowest 54 atoms held, in a cell of 1.12 nm² by 30 Å, with a dipole correction. Its k-mesh is 2×2 shifted for structures and 3×3 shifted for energies, which are extrapolated from a Gaussian smearing of 0.2 eV. Each energy had a search for lower electronic states. rev-vdW-DF2's also tested for a magnet, and the other methods have spin only where it found one. In a bond or a structure the slab's atoms are marked (s) and the layer's (l), and z is from the slab's highest atom under the layer alone. Atoms count as bonded within 1.22 times the sum of their covalent radii plus 0.1 Å, and hollows of different stacking aren't told apart. Wavenumbers are with the slab held still, so by the reduced mass the stretch of a bond to one of its atoms is too low, by up to about half where that atom is much the lighter. The layer is held still too, so the stretch of a heavy atom's bond to one of its light atoms can be several times too low. The layer serves as the surface. Its atoms stay near their places in the lowest arrangement found in which all touch the slab, and none of the slab's moves by over about 1.8 Å. Each energy is taken against that layer alone. Whatever the equation names is added to the whole layer. Whether such a layer would form, or last at a process's temperature, isn't tested here.", "the_layer_alone_in_rev-vdW-DF2": {"copies_by_their_bonds": {"Si to 1 Si": 9, "Si to 1 Co and 3 Si": 9}, "contacts_of_bonding_length_between_copies": {"Si–Si": 27}}, "known_errors": ["Against 9 binding energies of H, O and small molecules on Ru, Rh and Ir, derived from measurements, the mean absolute error was 0.33 eV (29% of the mean size) in rev-vdW-DF2, 0.49 (43%) in r²SCAN+rVV10, 0.33 (29%) in optB88-vdW and 0.29 (25%) in RPBE. In rev-vdW-DF2, all of them were too strong. RPBE's error is mostly that of NH₃ and two alkanes, which it binds too weakly or not at all. In rev-vdW-DF2, 7 differences between them of over 0.2 eV (0.61 on average) were 25% off, and 100% had the right sign. So rev-vdW-DF2 missed our pass mark (0.2 eV and 25%, with differences under 50% off and 85% right in sign). Trends between faces are barely tested. No measured case had a halogen, a precursor or a large ligand, or was on Mo or a compound.", "That check is of clean faces. Among spectators only two values were checked, water's binding among O on Ru and CO's barrier to burning among O on Rh (with 0.44 of a layer, against the measured 0.5), and the mean absolute error was 0.18 eV (20% of the mean size) in rev-vdW-DF2, 0.33 (37%) in r²SCAN+rVV10, 0.18 (21%) in optB88-vdW and 0.27 (30%) in RPBE. These are too few for a pass.", "A lower arrangement may exist. A fragment that is no step's reactant has seldom had such a start.", "Of 161 random states and tops on covered faces, a search twice as long from another seed found one lower by over 0.1 eV for 29 (18%), by 1.12 eV at most, and only a higher one for 25. It found one for 1 of the 2 that had none.", "In 14 random cases with no spin in the narrower cells, VASP's r²SCAN+rVV10 gave the saddles' heights over their two ends within 0.008 eV of this program's on average (1.0% of their mean size), and 0.04 eV at worst."], "search": "The learned potential PET-MAD relaxed 112 starts, and then 64 changes to the lowest. Another learned potential relaxed the lowest again, with more starts. DFT relaxed 2 of the proposed structures.", "reaction": "CH3CN(g) → CH3CN*", "its_energy_eV": {"covered": {"rev-vdW-DF2": -0.91, "r²SCAN+rVV10": -1.1, "optB88-vdW": -0.92, "RPBE": -0.24, "range": "0.86 eV, 109% of their mean size (0.19 eV without RPBE)", "signs": "agree"}, "clean": {"rev-vdW-DF2": -1.25, "r²SCAN+rVV10": -1.5, "optB88-vdW": -1.18, "RPBE": -0.4}}, "rise_from_the_clean_face_eV": {"rev-vdW-DF2": 0.34, "r²SCAN+rVV10": 0.41, "optB88-vdW": 0.26, "RPBE": 0.16, "range": "0.25 eV, 85% of their mean size (0.15 eV without RPBE)", "signs": "agree"}, "in_rev-vdW-DF2": {"bonded": "C to 1 Si; N to 1 Si", "bonded_on_the_clean_face": "C to 1 Co and 1 Si; N to 1 Co and 1 Si", "bonds_to_the_slab_Å": {"C5–Si(l)": [2.04], "N6–Si(l)": [1.78]}, "own_bonds_Å": {"C1–H2": 1.1, "C1–H3": 1.1, "C1–H4": 1.1, "C1–C5": 1.5, "C5–N6": 1.27}, "bader_charge_e": -1.14, "bader_charges_e": {"C1": 0.02, "H2": 0.03, "H3": 0.04, "H4": 0.03, "C5": 0.24, "N6": -1.51}, "work_function_eV": {"the_layer_alone": 5.13, "with_it": 4.65}, "structure_Å": "C1 0.00 0.00 5.50; H2 1.07 0.13 5.75; H3 -0.51 -0.55 6.31; H4 -0.43 1.01 5.41; C5 -0.12 -0.72 4.19; N6 -0.73 -1.82 4.05; Si(l) 0.66 0.24 2.56; Si(l) -1.07 -2.69 2.53"}, "run_times": ["a search for a fragment's layers with the learned potential PET-MAD (134 atoms): 4,875 s on 16 vCPUs (AMD EPYC).", "anneals by molecular dynamics, and relaxations with a learned potential, and not DFT (126 atoms): 145 s on one shared H100.", "relaxations with a learned potential, and not DFT, 2 runs (126 to 132 atoms): 2 to 24 s each on one shared H100.", "rev-vdW-DF2 relaxation of a slab in our DFT code, 5 runs (126 to 132 atoms): 55 to 290 s each on 16 vCPUs (AMD EPYC, Intel Xeon).", "rev-vdW-DF2 single point on a slab in our DFT code, with a search for lower electronic states, 4 runs (126 to 132 atoms): 33 to 550 s each on 16 vCPUs (AMD EPYC).", "a search for a fragment's poses with the learned potential PET-MAD (132 atoms): 1,065 s on 16 vCPUs (AMD EPYC).", "r²SCAN+rVV10 single point on a slab in our DFT code, with a search for lower electronic states, 2 runs (126 to 132 atoms): 220 to 486 s each on 16 vCPUs (AMD EPYC, Intel Xeon).", "optB88-vdW single point on a slab in our DFT code, with a search for lower electronic states, 2 runs (126 to 132 atoms): 64 to 91 s each on 16 vCPUs (AMD EPYC, Intel Xeon).", "RPBE single point on a slab in our DFT code, with a search for lower electronic states, 2 runs (126 to 132 atoms): 60 to 272 s each on 16 vCPUs (AMD EPYC, Intel Xeon).", "rev-vdW-DF2 force constants of an adsorbate by finite differences in our DFT code (132 atoms): 1,360 s on 16 vCPUs (Intel Xeon)."]}